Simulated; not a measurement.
{"formula": "Rb2Sr2NpO6", "space_group": "C2/m", "property": "Mössbauer parameters", "of": {"nucleus": "237Np"}, "method": {"name": "r²SCAN", "program": "dft", "known_error": "In our tests its isomer shifts missed 6 measured ones by 6 mm/s on average, of a range of 92."}, "notes": ["The parameters are for atoms at rest. They are calculated with harder PAW data than usual. Velocities are for the γ ray of 59.54 keV. They are calculated without the U, on the structure and in the magnetic order that r²SCAN+U gave. The coupling is eQVzz, for the ground level's tabulated quadrupole moment Q of +3886 mb (Stone, IAEA, INDC(NDS)-0833, 2021).", "The isomer shift is against NpAl₂, from the density at the nucleus by a straight line that is fitted to the measured shifts of 6 sites. So few sites, of which only one is in a metal, make the known error itself unsure. The one of Np(VI) was missed by 16 mm/s when it was left out of the fit. We haven't compared this nucleus's calculated couplings with measured ones.", "Spin–orbit coupling is left out, which can move the gradients at and beside Np. In our tests it moved some heavy elements' by next to nothing, and Bi's in Bi₂Se₃ by over half.", "The gradients are those of the magnetic state, whose order, uneven filling of the orbitals or slight distortion can give a site a gradient or an asymmetry that the structure's symmetry forbids.", "The line was fitted to shifts from −57 to +35 mm/s, so one outside that range may be further off.", "The remaining notes are on the crystal's structure and ground state.", "The ground state's moments on neptunium are the spins alone, without the orbital moments that spin–orbit coupling brings. The real moments on neptunium, and their order, may be quite different, or they may vanish.", "With spin–orbit coupling a gap in r²SCAN+U is usually too narrow, so it needn't be nearer the real one than the gap without.", "r²SCAN+U can choose the wrong magnetic order, or give one to a crystal that really has none."], "caution": "The crystal's structure or ground state is in some doubt; see the notes after the results.", "values": {"sites": {"Np": {"isomer_shift_mm_per_s": -60, "quadrupole_coupling_mm_per_s": null}}}, "structure": {"cell": {"a": 6.322, "b": 10.646, "c": 6.868, "beta": 107.48}, "sites": [["Rb", "4g", 0, 0.171, 0], ["Sr", "4h", 0, 0.337, 0.5], ["Np", "2c", 0, 0, 0.5], ["O", "4i", 0.2162, 0, 0.3244], ["O", "8j", 0.194, 0.1448, 0.6699]], "relaxed_in": "r²SCAN+U (U = 1 eV on Np)", "starting_structure": "a calculated one from the Alexandria database"}, "ground_state": {"method": "r²SCAN+U", "program": "dft", "energy_above_hull_meV_per_atom": 15, "magnetic_order": "ferromagnetic", "kind_of_order_is_decided_in_this_method": false}, "notes_on_the_results": {"notes": ["At Np the calculation gives a quadrupole coupling eQVzz of +57.18 mm/s, from Vzz = +29.2 at 61° to its shortest bond (to O) and η = 0.37, with Vzz in 10²¹ V/m².", "No quadrupole coupling is given as a value, since the f shell may be partly filled, and this calculation can't be relied on for which of its orbitals are filled.", "No hyperfine field is given, since at Np it usually comes mostly from the 5f electrons' orbital moment, which needs spin–orbit coupling.", "The remaining notes are on the crystal's structure and ground state.", "The magnetic order is undecided, since the lowest states are too close to rank with confidence.", "The electrons with a U may settle in several states, and this is the lowest that a search found in this cell."]}, "run_times": {"this_property": ["r²SCAN single point (11 atoms, 45 k-points, spin-polarised): 34 s on 4 vCPUs (Intel Xeon).", "r²SCAN single point (11 atoms, 180 k-points, spin-polarised): 45 s on 16 vCPUs (Intel Xeon).", "r²SCAN single point with electric field gradients (11 atoms, 180 k-points, spin-polarised, 800 eV cutoff): 27 s on 16 vCPUs (AMD EPYC).", "Together these used 21 vCPU-minutes."]}}